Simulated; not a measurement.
{"formula": "GdFeSi", "space_group": "P4/nmm", "property": "relaxed structure and formation energy", "method": {"name": "r²SCAN", "program": "dft", "known_error": "On magnetic metals in our tests, it missed measured formation enthalpies by 0.08 eV per atom and volumes by 2% on average. Its competing phases and elements may have used one too. Put on one zero, their energies agreed within 0.13 meV per atom in nine of ten, but about one magnetic run in fifty ended in another state."}, "notes": ["A learned potential took the relaxation's first steps, and DFT finished it. No distortion of lower symmetry was looked for, except any that an order of spins or orbitals brings, so the crystal may be unstable against one.", "The hull is built from a list of measured and predicted phases of these elements, in the same method. Most of those were relaxed by a learned potential and then loosely by DFT, which in a few left the potential's cell as it was.", "In our tests the cohesive energies of 22 transition metals missed by 0.4 eV per atom on average, and a compound carries its elements' errors in proportion.", "The states at the Fermi level are averaged over about 0.1 eV.", "Our list of phases has no other structure of this formula, so none was compared.", "r²SCAN puts the magnetic metals Cr, Fe and Co too low in energy beside many of their compounds, so one that has been made can seem unstable, most of all where that element is among its competing phases. In our tests, the formation energies of CoSb, Co₂P, Zr₂Co, HfCo₂, FeGe, FeSi and Cr₃Si lay about 0.1 to 0.2 eV per atom above measured ones, but those of Pt's alloys with Cr or Fe (CrPt₃, FePt, FePt₃ and Fe₃Pt) lay about as far below.", "r²SCAN can give a metal moments that are too large, or that the real one lacks, and can choose the wrong order."], "caution": "Some of these results are doubtful; see the notes after them.", "structure": {"origin_choice": 2, "cell": {"a": 3.863, "c": 7.421}, "sites": [["Gd", "2c", 0.25, 0.25, 0.3432], ["Fe", "2a", 0.75, 0.25, 0], ["Si", "2c", 0.25, 0.25, 0.8016]], "relaxed_in": "r²SCAN", "before_relaxation": {"source": "a calculated one from the Open Quantum Materials Database", "space_group": "P4/nmm", "origin_choice": 2, "cell": {"a": 4.029, "c": 6.618}, "sites": [["Gd", "2c", 0.25, 0.25, 0.3166], ["Fe", "2a", 0.75, 0.25, 0], ["Si", "2c", 0.25, 0.25, 0.8246]]}}, "values": {"formation_energy_eV_per_atom": -0.523, "energy_above_hull_meV_per_atom": 44, "cohesive_energy_eV_per_atom": 4.97, "band_gap_eV": 0.0, "states_at_fermi_level_per_eV_per_atom": 0.49, "unenhanced_sommerfeld_coefficient_mJ_per_K2_per_mol_of_atoms": 1.14, "density_g_per_cm3": 7.23, "volume_Å3_per_atom": 18.45, "magnetic_order": "ferrimagnetic", "kind_of_order_is_decided_in_this_method": true, "net_moment_μB_per_formula_unit": 5.39, "dimensions_of_bonding": 3, "is_polar": false, "nearest_neighbours_Å": {"Fe–Si": 2.43, "Gd–Si": 2.94}, "neighbours": {"Gd": "5 Si (4 at 2.94 and 1 at 3.40 Å), 4 Fe at 3.20 Å and 4 Gd at 3.59 Å [1 more Si at 4.02 Å]", "Fe": "4 Si at 2.43 Å, 4 Fe at 2.73 Å and 4 Gd at 3.20 Å", "Si": "4 Fe at 2.43 Å and 5 Gd (4 at 2.94 and 1 at 3.40 Å) [1 more Gd at 4.02 Å]"}, "shortest_distances_of_other_pairs_Å": {"Si–Si": 3.86}, "lowest_mixture_of_other_formulas": [{"formula": "GdSi", "space_group": "Cmcm", "share_of_atoms": 0.667, "formation_energy_eV_per_atom": -0.85, "structure_is_by_analogy": true}, {"formula": "Fe", "share_of_atoms": 0.333}], "energy_above_that_mixture_meV_per_atom": 44}, "measured": ["Measured: saturation moment per atom 2.37 μB (PbFCl type)."], "notes_on_the_results": {"notes": ["The formation energy is relative to ferromagnetic hcp Gd, ferromagnetic bcc Fe and diamond Si.", "The GdSi in the mixture lies 12 meV per atom below a measured form, which is in space group Pnma (COD 9007791).", "Against the structure on which the magnetic orders were first compared, the lowest one's relaxation strains the crystal by up to 3.0% and shifts atoms by up to 0.05 Å."]}, "run_times": {"relaxation_and_ground_state": ["r²SCAN single point, 31 runs (spin-polarised): from 7 s (6 atoms, 392 k-points, light settings) to 31 s (6 atoms, 810 k-points) on 4 vCPUs (AMD EPYC), summing to 8.8 min.", "r²SCAN single point, 13 runs (12 atoms, spin-polarised): from 9 s (200 k-points, light settings) to 22 s (400 k-points) on 16 vCPUs (AMD EPYC), summing to 3.1 min.", "r²SCAN relaxation, 12 runs (spin-polarised): from 8 s (6 atoms, 384 k-points, 3 steps) to 48 s (12 atoms, 200 k-points, 7 steps) on 16 vCPUs (AMD EPYC), summing to 4.6 min.", "r²SCAN single point (12 atoms, 216 k-points, spin-polarised, light settings): 64 s on 16 vCPUs (AMD EPYC).", "r²SCAN single point, 2 runs (6 atoms, spin-polarised, light settings): 35 s (392 k-points) and 36 s (384 k-points) on 4 vCPUs (AMD EPYC).", "r²SCAN single point with band energies (6 atoms, 810 k-points, bands at 175 k-points, spin-polarised): 11 s on 16 vCPUs (AMD EPYC).", "Together these used 3.0 vCPU-hours."]}}